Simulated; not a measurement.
{"material": "amorphous Ti₇₈Hf₁₆Zr₆ oxide", "family": "optical oxide films and glasses", "design": {"base": "Ti", "second": "Hf", "second_percent": 16, "third": "Zr", "third_percent": 6, "fourth": null, "fourth_percent": 0}, "nominal_atomic_percent": {"Hf": 5.33, "O": 66.67, "Ti": 26.0, "Zr": 2.0}, "method": "One cell of this glass, which learned potentials quenched from the melt and DFT then relaxed. One cell's values scatter about the glass's. Springs kept the hot anions from pairing. So fast a quench leaves more disorder than a real glass has, and the composition may really crystallise or unmix. VASP then calculated the cells in r²SCAN+rVV10 at one k-point, without spin. A cell counts as relaxed if no force is over 0.15 eV/Å. A learned potential proposes how the ions follow a strain or a field, and directions in which it slides are pinned. That can leave one cell's modulus a fifth too high. The moduli are Voigt's averages, an upper bound. Neighbours are counted within 1.32 times the cation's usual distance to its three nearest anions, and their means are over the cations. The mean bond length averages each kind of bond's median. The formation energy is from the elements' crystals and molecules, whose runs had their own cutoff and k-meshes, with no correction. The electrons' responses are plain r²SCAN's. The spectrum is of independent electrons on a finer mesh, with the empty bands raised by HSE06's shift. Tauc's line is fitted where α is 30,000 to 200,000 per cm, and no gap is given where it ends well below the cells' lowest transitions. The index is at 633 nm, from ε∞ in a finite field, with that spectrum's dispersion.", "check_against_measurements": {"summary": "Against measurements on dense films and bulk glasses of oxides and oxynitrides, this method's mean error, and its root-mean-square error in a change, were: density 1% low and 5% (45 cases); Young's modulus 18% low and 21% (29 cases); index 1% high and 3% (34 cases); dielectric constant κ 3% low and 37% (76 cases); Tauc gap 13% low and 23% (31 cases, and 1 with no value). Over amorphous materials of all sorts, they were 1% high and 2% for 50 bond lengths, and 1% high and 13% for 53 coordination numbers. No formation energy or thermal conductivity was compared.", "properties": {"density": {"bar": "met", "least_change_taken_as_resolved": "12%"}, "Young's modulus": {"bar": "missed, with an error in a change of 21% (23% among films), against a bar of 11% and 64% for predicting no change", "least_change_taken_as_resolved": "26%"}, "refractive index": {"bar": "missed, with an error in a change of 4.1% among films, against a bar of 3.5% and 19% for predicting no change", "least_change_taken_as_resolved": "7%"}, "dielectric constant κ": {"bar": "missed, with an error in a change of 37% (45% among films), against a bar of 15% and 90% for predicting no change", "least_change_taken_as_resolved": "57%"}, "Tauc gap": {"bar": "missed, with an error in a change of 23%, against a bar of 9% and 39% for predicting no change", "least_change_taken_as_resolved": "26%"}, "mean bond length": {"bar": "missed, with an error in a change of 2.7% among films, against a bar of 2% and 22% for predicting no change", "least_change_taken_as_resolved": "4%"}, "mean coordination number": {"bar": "missed, with an error in a change of 13% (15% among films), against a bar of 10% and 69% for predicting no change", "least_change_taken_as_resolved": "17%"}}}, "atoms_in_the_cell": {"Hf": 5, "O": 66, "Ti": 26, "Zr": 2}, "density_g_per_cm3": 4.805, "youngs_modulus_gpa": 134.621, "mean_coordination": 5.788, "mean_bond_length_angstrom": 1.983, "formation_energy_ev_per_atom": -3.399, "static_dielectric_constant": 22.419, "refractive_index": 2.315, "tauc_gap_ev": 4.213, "bulk_modulus_gpa": 113.017, "shear_modulus_gpa": 51.719, "electronic_dielectric_constant": 5.076, "hse06_gap_between_levels_at_gamma_ev": 4.19, "failures": [], "structure_from_the_learned_potential": {"cubic_cell_side_angstrom": 10.515, "positions_angstrom": {"Hf": [[1.599, 1.21, 2.781], [6.151, 5.164, 2.761], [3.277, 7.184, 2.719], [9.943, 1.485, 8.9], [8.568, 1.787, 2.128]], "O": [[6.886, 0.716, 1.583], [10.504, 7.746, 4.207], [3.266, 3.326, 10.139], [7.091, 5.22, 7.902], [3.006, 7.142, 7.005], [10.274, 6.548, 8.972], [6.613, 0.17, 9.181], [7.295, 8.225, 5.071], [4.468, 4.648, 7.711], [3.469, 8.496, 4.246], [8.161, 7.882, 7.569], [7.615, 3.489, 2.88], [3.717, 1.372, 5.643], [3.821, 8.873, 1.449], [10.438, 3.501, 8.344], [6.614, 4.774, 4.778], [8.435, 8.569, 10.101], [5.076, 6.674, 3.824], [6.162, 8.927, 0.853], [3.152, 9.974, 9.424], [2.169, 5.671, 3.546], [0.031, 8.192, 6.874], [2.236, 9.79, 6.936], [3.435, 0.469, 3.308], [2.506, 2.957, 2.182], [1.314, 10.365, 4.711], [1.489, 2.746, 4.466], [9.312, 9.778, 5.25], [1.451, 1.78, 9.336], [5.294, 8.335, 8.675], [10.067, 0.852, 3.099], [10.191, 2.857, 1.528], [4.512, 3.902, 3.01], [0.302, 1.341, 6.826], [5.8, 4.169, 0.899], [10.029, 10.117, 8.276], [2.076, 5.467, 8.708], [0.781, 8.571, 9.918], [2.293, 3.315, 7.353], [2.078, 0.567, 0.848], [6.772, 0.255, 6.471], [3.775, 4.303, 5.465], [3.166, 7.569, 9.708], [7.469, 6.462, 2.115], [5.791, 9.733, 3.952], [9.232, 6.046, 5.521], [9.948, 6.659, 0.985], [10.06, 5.012, 3.09], [4.603, 6.377, 1.393], [9.061, 3.304, 5.414], [8.818, 9.075, 2.37], [8.947, 0.941, 0.133], [6.392, 2.948, 9.198], [6.069, 2.874, 6.372], [8.454, 4.372, 0.135], [4.521, 9.207, 6.342], [4.342, 1.594, 8.263], [7.62, 1.307, 4.06], [6.301, 6.45, 9.907], [8.332, 1.912, 7.844], [4.486, 1.425, 0.841], [1.175, 9.481, 2.295], [1.877, 7.274, 1.287], [1.181, 5.14, 5.884], [0.974, 4.769, 0.251], [5.699, 6.787, 6.496]], "Ti": [[6.621, 1.582, 7.952], [3.525, 8.669, 7.911], [5.88, 4.858, 6.563], [3.173, 10.165, 5.167], [9.783, 8.224, 8.686], [6.856, 4.499, 9.865], [1.246, 6.617, 10.107], [9.916, 4.624, 1.27], [3.999, 2.651, 6.813], [10.288, 9.466, 3.393], [9.013, 7.771, 5.781], [7.475, 10.188, 0.067], [4.167, 3.187, 1.195], [1.549, 3.743, 9.241], [0.22, 5.945, 4.401], [7.465, 3.068, 4.771], [7.401, 10.22, 4.997], [6.603, 7.124, 8.129], [4.903, 7.639, 0.059], [3.183, 1.249, 9.801], [8.51, 7.625, 1.272], [0.437, 10.049, 6.495], [2.812, 3.967, 3.874], [2.797, 5.364, 6.97], [5.344, 8.055, 5.014], [2.107, 9.196, 0.523]], "Zr": [[5.091, 10.351, 2.165], [0.382, 3.217, 6.233]]}}, "structure_relaxed_by_dft": {"cubic_cell_side_angstrom": 10.527, "positions_angstrom": {"Hf": [[1.633, 1.198, 2.822], [6.156, 5.162, 2.768], [3.285, 7.191, 2.734], [9.964, 1.477, 8.92], [8.578, 1.775, 2.115]], "O": [[6.898, 0.707, 1.575], [10.503, 7.747, 4.199], [3.249, 3.332, 10.18], [7.088, 5.236, 7.913], [3.025, 7.149, 7.025], [10.307, 6.566, 8.973], [6.597, 0.171, 9.182], [7.304, 8.238, 5.089], [4.469, 4.66, 7.719], [3.474, 8.497, 4.262], [8.173, 7.895, 7.574], [7.6, 3.484, 2.875], [3.719, 1.356, 5.673], [3.831, 8.869, 1.452], [10.451, 3.5, 8.366], [6.611, 4.767, 4.785], [8.442, 8.576, 10.104], [5.082, 6.678, 3.824], [6.174, 8.932, 0.848], [3.17, 9.983, 9.455], [2.172, 5.682, 3.553], [0.02, 8.204, 6.871], [2.237, 9.781, 6.949], [3.46, 0.451, 3.326], [2.508, 2.945, 2.211], [1.319, 10.371, 4.715], [1.49, 2.742, 4.486], [9.33, 9.792, 5.238], [1.453, 1.784, 9.35], [5.295, 8.337, 8.683], [10.105, 0.848, 3.05], [10.132, 2.889, 1.462], [4.5, 3.927, 3.012], [0.311, 1.345, 6.831], [5.803, 4.167, 0.906], [10.055, 10.127, 8.277], [2.084, 5.465, 8.719], [0.782, 8.594, 9.934], [2.294, 3.33, 7.371], [2.074, 0.567, 0.87], [6.777, 0.27, 6.461], [3.775, 4.304, 5.478], [3.164, 7.574, 9.721], [7.471, 6.473, 2.125], [5.809, 9.729, 3.952], [9.245, 6.046, 5.526], [9.948, 6.689, 0.995], [10.075, 5.012, 3.086], [4.608, 6.383, 1.395], [9.071, 3.309, 5.4], [8.83, 9.094, 2.368], [8.96, 0.914, 0.126], [6.414, 2.957, 9.186], [6.069, 2.878, 6.39], [8.443, 4.456, 0.104], [4.534, 9.216, 6.351], [4.324, 1.622, 8.297], [7.653, 1.302, 4.052], [6.302, 6.466, 9.913], [8.36, 1.902, 7.85], [4.491, 1.431, 0.849], [1.207, 9.452, 2.315], [1.888, 7.264, 1.282], [1.19, 5.146, 5.885], [0.965, 4.793, 0.243], [5.71, 6.791, 6.495]], "Ti": [[6.646, 1.587, 7.955], [3.528, 8.681, 7.937], [5.886, 4.861, 6.574], [3.194, 10.165, 5.192], [9.798, 8.245, 8.691], [6.836, 4.523, 9.876], [1.272, 6.637, 10.106], [9.907, 4.664, 1.253], [4.0, 2.653, 6.835], [10.305, 9.477, 3.387], [9.025, 7.776, 5.777], [7.477, 10.194, 0.046], [4.169, 3.197, 1.207], [1.554, 3.751, 9.261], [0.219, 5.952, 4.396], [7.47, 3.065, 4.765], [7.417, 10.231, 4.992], [6.613, 7.14, 8.133], [4.905, 7.644, 0.065], [3.178, 1.239, 9.838], [8.507, 7.639, 1.273], [0.447, 10.066, 6.484], [2.8, 3.974, 3.893], [2.8, 5.371, 6.978], [5.353, 8.056, 5.018], [2.098, 9.199, 0.551]], "Zr": [[5.105, 10.352, 2.163], [0.367, 3.23, 6.261]]}}, "run_times": ["melt and quench on the learned potential PET-MAD-S 1.6 (with VASP's single points, to correct its pressure), 6 runs (99 to 102 atoms): 6,314 to 12,622 s each on 4 vCPUs (AMD EPYC).", "r²SCAN+rVV10 relaxation in VASP, 6 runs (99 to 102 atoms): 418 to 2,567 s each on 16 vCPUs (AMD EPYC, Intel Xeon).", "r²SCAN response to a field in VASP, 4 runs (99 to 102 atoms): 924 to 2,226 s each on 16 vCPUs (AMD EPYC, Intel Xeon).", "r²SCAN+rVV10 force constants in VASP, 4 runs (99 to 102 atoms): 579 to 912 s each on 16 vCPUs (AMD EPYC, Intel Xeon).", "r²SCAN+rVV10 elastic constants in VASP, 6 runs (99 to 102 atoms): 1,391 to 4,334 s each on 16 vCPUs (AMD EPYC, Intel Xeon).", "HSE06 levels in VASP, 4 runs (99 to 102 atoms): 203 to 434 s each on 16 vCPUs (AMD EPYC, Intel Xeon).", "r²SCAN optical spectrum in VASP, 4 runs (99 to 102 atoms): 825 to 1,357 s each on 16 vCPUs (AMD EPYC, Intel Xeon)."]}